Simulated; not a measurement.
{"subject": "A step of wet etching: the Si–N bond of Si(NH₂)₂F–NHSiH₃, attacked in water by water, with 6 further water molecules", "context": "The cluster is a free molecule that stands for one site of silicon nitride, with no lattice to hold it. The etchant is met in rinses and every aqueous bath. Clusters and etchants are crossed systematically, so this needn't be a workable etch, and one step's rate isn't a film's etch rate.", "cluster_smiles": "N[Si:1](N)(F)[NH:2][SiH3]", "etchant_smiles": "[OH2:3]", "numbered_atoms": "1 is the centre, 2 leaves it, and 3 or an atom like it attacks. Protons on N, O, S and halogens are free to move, so the names are of the starting forms.", "total_charge": 0, "method": {"search": "A learned potential (OrbMol-v2), with a correction for the solvent that we fitted to DFT, searched at random for the complexes, intermediates and saddles, with protons passing directly or by way of the other molecules. It kept only paths on which the named etchant breaks the named bond, though a water may bind the centre too, and which leave the cluster's other bonds whole. So an attack by another of the molecules, on another bond or on a capping group may be faster. Most of that search ran on a quicker network that we taught to copy the potential, which then refined the lowest. All structures are closed shells, so no path by way of radicals, or of the solid's own electrons and holes, was searched.", "structures_and_vibrations": "B3LYP-D4 in PySCF, in a C-PCM continuum of water with SMD's radii (but at least 2 Å for metals), then converged the lowest candidates, followed each saddle downhill to both its ends by relaxations in short steps, and gave the vibrations, by differences of its forces. Its basis is def2-SVP on H to F, and def2-TZVP on heavier atoms without the main groups' f functions, with diffuse functions on N, chalcogens and halogens. Every structure, vibration and energy here is from DFT or beyond. ", "energies": "Final energies are single points by PySCF, in the def2-TZVPD basis with density fitting, in SMD's continuum of water at 25 °C, with SMD18's radii for Br and I and at least 2 Å for each metal. Elements past Kr have def2's scalar-relativistic core potentials, and there is no other relativity, no spin–orbit coupling and no counterpoise correction. The second continuum is C-PCM, with 1.2 times the van der Waals radii (1.32 Å for H, and at least 2.4 Å for metals) and no surface tensions. The values in a vacuum are on the same structures. There most ions with two or more negative charges don't bind their last electrons, which only the basis holds in. CCSD(T) is a composite estimate of its basis limit in a vacuum, with ωB97M-V's solvation energy added: Hartree–Fock in quadruple zeta, MP2's correlation extrapolated from triple and quadruple zeta (both by PySCF), and Psi4's DLPNO-CCSD(T) less its local MP2 in triple zeta, with its normal cut-offs, but for a tight one on pairs and looser ones on triples. The bases are jun-cc-pV(n+d)Z for H, B to F and Al to Cl, cc-pwCVnZ for the d block, and aug-cc-pwCVnZ less its highest diffuse shell for the heavier p block, with core potentials from Cu on. The d block's outer cores and the heavier p block's d shells are correlated, and other cores are frozen. On 14 small reactions of ours, the local approximation was 0.014 eV (0.6% of their mean size) from canonical CCSD(T) on average, and at most 0.04 eV (3%), and bound every complex a little too weakly.", "charges_and_bond_orders": "Charges, Wiberg's bond orders (both in intrinsic atomic orbitals) and frontier levels are ωB97M-V's in SMD. Atoms are numbered by their lines in that point's own structure, and angles are in degrees.", "free_energies": "A free energy adds to each method's energy the zero-point and thermal terms of a rigid rotor and harmonic oscillator, with Grimme's free-rotor entropy for soft modes, at 1 mol/L. Each state is the lowest arrangement that was found for it, with no symmetry number or entropy of conformers, so values are for one bond. Changes of conformer and of hydrogen bonds, the moves of protons away from an intermediate's centre or within the reactants' and products' complexes, and a metal's uptake of water are all taken to be fast.", "barriers_and_rates": "The barrier is the largest rise in free energy along the path, from the separate reactants, their complex, or any intermediate that is reached before that rise's top. B3LYP-D4, with estimated thermal terms, judges which minima off the path are so reached. But where such a minimum seemed deep enough to raise the barrier, and its way in lay within about 30 kJ/mol of that top, ωB97M-V at 25 °C settles it for all methods. Every method's barrier is along the path that is lowest by ωB97M-V, which needn't be its own lowest. Rates are Eyring's, with no tunnelling or recrossing. The continuum is that of pure water at 25 °C at every temperature, which is a rough stand-in for a hot or concentrated bath, and its own entropy is counted in the energy. Bringing molecules together costs a gas's entropy here, so a barrier from the separate reactants probably grows too fast with temperature, by roughly 15 kJ/mol in 100 K, and these rates give no reliable activation energy."}, "known_errors": "These calculations missed their check against measurements, in every method. On 31 measured rates of molecules in water, ωB97M-V's barriers are 13 kJ/mol (17%) off on average, which is over a hundredfold in rate. It orders 49 of 53 clearly different pairs of molecules' rates rightly, but its differences are about as far off as the measured ones are large. Against 19 etch rates of Si, Ge and their compounds, each taken as one site's barrier, it's 27 kJ/mol (30%) off, and orders only 16 of 21 clear pairs rightly, so it doesn't predict selectivities. Its 22 activation energies are 30 kJ/mol (51%) too low on average. No molecule tested an oxidation, fluoride's attack on Si, or any bond of Si or Ge but Si–O, and nothing tested HfO₂, ZrO₂, a low-k film or any III–V compound but AlN. For Si–N bonds, ωB97M-V's barriers are 38 kJ/mol (40%) too low on average against six etch rates of silicon nitride, and they wrongly make it faster than silica in dilute HF. In our own tests, three new searches in place of the one, with an earlier and less thorough way of following them up, moved 102 barriers by 4 kJ/mol (6%) on average, 13 of them by over 10, and by at most 26. Converging and vibrating the structures again in a triple-zeta basis on every atom moved 21 smaller cases' barriers by 1.2 kJ/mol (1.4%) on average, and by at most 4. The forces leave out the grid's response. Adding it, on a finer grid, moved 34 structures' free energies by 0.3 kJ/mol on average (0.4% of a typical barrier), and by at most 3.", "separate_reactants": {"about": "The zero of every level is the cluster alone at 1 mol/L, and the etchant together with its waters at 7.9 mol/L, which is pure water's 55.3 shared among such clusters, each in the continuum.", "cluster": {"centre": "Si2", "centre's_charge": 1.85, "centre's_neighbours": [{"atoms": "Si2–N5", "group": "NH(Si), which leaves", "length_ang": 1.715, "bond_order": 0.76, "charge": -1.21, "hydrogen_bonds_accepted": 0}, {"atoms": "Si2–N1", "group": "NH₂", "length_ang": 1.704, "bond_order": 0.82, "charge": -1.06, "hydrogen_bonds_accepted": 0, "angle_from_the_leaving_atom": 121}, {"atoms": "Si2–N3", "group": "NH₂", "length_ang": 1.691, "bond_order": 0.86, "charge": -1.05, "hydrogen_bonds_accepted": 0, "angle_from_the_leaving_atom": 106}, {"atoms": "Si2–F4", "group": "F", "length_ang": 1.635, "bond_order": 0.59, "charge": -0.6, "hydrogen_bonds_accepted": 0, "angle_from_the_leaving_atom": 104}], "highest_filled_eV": -9.524, "lowest_empty_eV": 0.815}, "etchant_with_its_waters": {"molecules": "7 H₂O", "highest_filled_eV": -11.264}}, "mechanism": "associative: the centre takes a new group, and the bond breaks afterwards", "lowest_path_found": [{"point": "the reactants' complex", "molecules": "Si₂H₈N₃F + 7 H₂O", "free_energy_at_25_C_kJ_per_mol": {"ωB97M-V": 17.3, "PBE0-D3(BJ)": 8.7, "r²SCAN-D4": 11.1, "LC-ωPBE-D3(BJ)": 13.2, "ωB97M-V in C-PCM": 24.5}, "energy_without_thermal_terms_by_ωB97M-V_kJ_per_mol": -35.0, "centre": "Si2", "centre's_charge": 1.86, "centre's_neighbours": [{"atoms": "Si2–N5", "group": "NH(Si), which leaves", "length_ang": 1.703, "bond_order": 0.8, "charge": -1.2, "hydrogen_bonds_accepted": 0}, {"atoms": "Si2–N1", "group": "NH₂", "length_ang": 1.705, "bond_order": 0.83, "charge": -1.02, "hydrogen_bonds_accepted": 1, "angle_from_the_leaving_atom": 110}, {"atoms": "Si2–N3", "group": "NH₂", "length_ang": 1.719, "bond_order": 0.78, "charge": -1.01, "hydrogen_bonds_accepted": 1, "angle_from_the_leaving_atom": 120}, {"atoms": "Si2–F4", "group": "F", "length_ang": 1.63, "bond_order": 0.6, "charge": -0.59, "hydrogen_bonds_accepted": 0, "angle_from_the_leaving_atom": 103}]}, {"point": "saddle 1", "what": "Between the two ends of its descents, Si2–O8 forms.", "unstable_mode_per_cm": "63i", "that_mode_mostly_changes": ["Si2–O8"], "free_energy_at_25_C_kJ_per_mol": {"ωB97M-V": 41.5, "PBE0-D3(BJ)": 40.1, "r²SCAN-D4": 36.7, "LC-ωPBE-D3(BJ)": 44.0, "ωB97M-V in C-PCM": 45.2}, "energy_without_thermal_terms_by_ωB97M-V_kJ_per_mol": -24.8, "centre": "Si2", "centre's_charge": 1.84, "centre's_neighbours": [{"atoms": "Si2–N5", "group": "NH(Si), which leaves", "length_ang": 1.718, "bond_order": 0.77, "charge": -1.2, "hydrogen_bonds_accepted": 0}, {"atoms": "Si2–N1", "group": "NH₂", "length_ang": 1.733, "bond_order": 0.76, "charge": -1.0, "hydrogen_bonds_accepted": 1, "angle_from_the_leaving_atom": 116}, {"atoms": "Si2–N3", "group": "NH₂", "length_ang": 1.73, "bond_order": 0.77, "charge": -1.01, "hydrogen_bonds_accepted": 1, "angle_from_the_leaving_atom": 119}, {"atoms": "Si2–F4", "group": "F", "length_ang": 1.651, "bond_order": 0.57, "charge": -0.61, "hydrogen_bonds_accepted": 0, "angle_from_the_leaving_atom": 102}, {"atoms": "Si2–O8", "group": "OH₂", "length_ang": 2.539, "bond_order": 0.13, "charge": -0.78, "hydrogen_bonds_accepted": 0, "angle_from_the_leaving_atom": 82}]}, {"point": "intermediate 1", "what": "an adduct", "molecules": "Si₂H₁₀N₃OF + 6 H₂O", "free_energy_at_25_C_kJ_per_mol": {"ωB97M-V": 33.9, "PBE0-D3(BJ)": 29.1, "r²SCAN-D4": 23.8, "LC-ωPBE-D3(BJ)": 33.0, "ωB97M-V in C-PCM": 38.2}, "energy_without_thermal_terms_by_ωB97M-V_kJ_per_mol": -39.2, "centre": "Si2", "centre's_charge": 1.8, "centre's_neighbours": [{"atoms": "Si2–N5", "group": "NH(Si), which leaves", "length_ang": 1.735, "bond_order": 0.75, "charge": -1.19, "hydrogen_bonds_accepted": 0}, {"atoms": "Si2–N1", "group": "NH₂", "length_ang": 1.757, "bond_order": 0.73, "charge": -1.0, "hydrogen_bonds_accepted": 1, "angle_from_the_leaving_atom": 121}, {"atoms": "Si2–N3", "group": "NH₂", "length_ang": 1.75, "bond_order": 0.74, "charge": -1.0, "hydrogen_bonds_accepted": 1, "angle_from_the_leaving_atom": 121}, {"atoms": "Si2–F4", "group": "F", "length_ang": 1.716, "bond_order": 0.48, "charge": -0.64, "hydrogen_bonds_accepted": 0, "angle_from_the_leaving_atom": 92}, {"atoms": "Si2–O8", "group": "OH₂", "length_ang": 1.958, "bond_order": 0.37, "charge": -0.73, "hydrogen_bonds_accepted": 0, "angle_from_the_leaving_atom": 88}]}, {"point": "saddle 2", "what": "Between the two ends of its descents, H34 moves from O13 to N1.", "unstable_mode_per_cm": "587i", "that_mode_mostly_changes": ["O13–H34", "N1–H34"], "free_energy_at_25_C_kJ_per_mol": {"ωB97M-V": 57.2, "PBE0-D3(BJ)": 43.1, "r²SCAN-D4": 34.0, "LC-ωPBE-D3(BJ)": 49.9, "ωB97M-V in C-PCM": 61.6}, "energy_without_thermal_terms_by_ωB97M-V_kJ_per_mol": -8.7, "note": "By ωB97M-V, with the thermal terms, it lies under a neighbouring minimum, and so is no barrier from that side.", "centre": "Si2", "centre's_charge": 1.81, "centre's_neighbours": [{"atoms": "Si2–N5", "group": "NH(Si), which leaves", "length_ang": 1.724, "bond_order": 0.78, "charge": -1.18, "hydrogen_bonds_accepted": 0}, {"atoms": "Si2–N1", "group": "NH₃", "length_ang": 1.822, "bond_order": 0.59, "charge": -0.86, "hydrogen_bonds_accepted": 0, "angle_from_the_leaving_atom": 117}, {"atoms": "Si2–N3", "group": "NH₂", "length_ang": 1.732, "bond_order": 0.79, "charge": -1.0, "hydrogen_bonds_accepted": 1, "angle_from_the_leaving_atom": 126}, {"atoms": "Si2–F4", "group": "F", "length_ang": 1.711, "bond_order": 0.48, "charge": -0.64, "hydrogen_bonds_accepted": 0, "angle_from_the_leaving_atom": 92}, {"atoms": "Si2–O8", "group": "OH₂", "length_ang": 1.909, "bond_order": 0.4, "charge": -0.73, "hydrogen_bonds_accepted": 0, "angle_from_the_leaving_atom": 89}], "other_changing_bonds": [{"atoms": "N1–H34", "length_ang": 1.198, "bond_order": 0.53}, {"atoms": "O13–H34", "length_ang": 1.339, "bond_order": 0.33}]}, {"point": "intermediate 2", "what": "an adduct", "molecules": "Si₂H₁₁N₃OF⁺ + OH⁻ + 5 H₂O", "free_energy_at_25_C_kJ_per_mol": {"ωB97M-V": 59.8, "PBE0-D3(BJ)": 46.0, "r²SCAN-D4": 37.6, "LC-ωPBE-D3(BJ)": 51.8, "ωB97M-V in C-PCM": 65.1}, "energy_without_thermal_terms_by_ωB97M-V_kJ_per_mol": -10.3, "centre": "Si2", "centre's_charge": 1.81, "centre's_neighbours": [{"atoms": "Si2–N5", "group": "NH(Si), which leaves", "length_ang": 1.721, "bond_order": 0.79, "charge": -1.18, "hydrogen_bonds_accepted": 0}, {"atoms": "Si2–N1", "group": "NH₃", "length_ang": 1.848, "bond_order": 0.56, "charge": -0.81, "hydrogen_bonds_accepted": 0, "angle_from_the_leaving_atom": 116}, {"atoms": "Si2–N3", "group": "NH₂", "length_ang": 1.726, "bond_order": 0.8, "charge": -1.0, "hydrogen_bonds_accepted": 1, "angle_from_the_leaving_atom": 127}, {"atoms": "Si2–F4", "group": "F", "length_ang": 1.709, "bond_order": 0.49, "charge": -0.64, "hydrogen_bonds_accepted": 0, "angle_from_the_leaving_atom": 92}, {"atoms": "Si2–O8", "group": "OH₂", "length_ang": 1.886, "bond_order": 0.42, "charge": -0.74, "hydrogen_bonds_accepted": 0, "angle_from_the_leaving_atom": 90}]}, {"point": "saddle 3", "what": "Between the two ends of its descents, H22 moves from O7 to O13 and H25 moves from O8 to O7.", "unstable_mode_per_cm": "488i", "that_mode_mostly_changes": ["O13–H22", "O7–H22"], "free_energy_at_25_C_kJ_per_mol": {"ωB97M-V": 55.5, "PBE0-D3(BJ)": 40.8, "r²SCAN-D4": 30.6, "LC-ωPBE-D3(BJ)": 46.8, "ωB97M-V in C-PCM": 59.5}, "energy_without_thermal_terms_by_ωB97M-V_kJ_per_mol": -9.2, "note": "By ωB97M-V, with the thermal terms, it lies under a neighbouring minimum, and so is no barrier from that side.", "centre": "Si2", "centre's_charge": 1.81, "centre's_neighbours": [{"atoms": "Si2–N5", "group": "NH(Si), which leaves", "length_ang": 1.72, "bond_order": 0.79, "charge": -1.18, "hydrogen_bonds_accepted": 0}, {"atoms": "Si2–N1", "group": "NH₃", "length_ang": 1.858, "bond_order": 0.54, "charge": -0.8, "hydrogen_bonds_accepted": 0, "angle_from_the_leaving_atom": 115}, {"atoms": "Si2–N3", "group": "NH₂", "length_ang": 1.726, "bond_order": 0.8, "charge": -1.0, "hydrogen_bonds_accepted": 1, "angle_from_the_leaving_atom": 128}, {"atoms": "Si2–F4", "group": "F", "length_ang": 1.712, "bond_order": 0.48, "charge": -0.64, "hydrogen_bonds_accepted": 0, "angle_from_the_leaving_atom": 92}, {"atoms": "Si2–O8", "group": "OH₂", "length_ang": 1.867, "bond_order": 0.44, "charge": -0.75, "hydrogen_bonds_accepted": 0, "angle_from_the_leaving_atom": 90}], "other_changing_bonds": [{"atoms": "O7–H22", "length_ang": 1.135, "bond_order": 0.51}, {"atoms": "O7–H25", "length_ang": 1.477, "bond_order": 0.23}, {"atoms": "O8–H25", "length_ang": 1.047, "bond_order": 0.61}, {"atoms": "O13–H22", "length_ang": 1.304, "bond_order": 0.36}]}, {"point": "intermediate 3", "what": "an adduct", "molecules": "Si₂H₁₀N₃OF + 6 H₂O", "free_energy_at_25_C_kJ_per_mol": {"ωB97M-V": -31.2, "PBE0-D3(BJ)": -31.5, "r²SCAN-D4": -37.8, "LC-ωPBE-D3(BJ)": -35.5, "ωB97M-V in C-PCM": -17.8}, "energy_without_thermal_terms_by_ωB97M-V_kJ_per_mol": -98.9, "centre": "Si2", "centre's_charge": 1.8, "centre's_neighbours": [{"atoms": "Si2–N5", "group": "NH(Si), which leaves", "length_ang": 1.731, "bond_order": 0.77, "charge": -1.18, "hydrogen_bonds_accepted": 0}, {"atoms": "Si2–N1", "group": "NH₂", "length_ang": 1.743, "bond_order": 0.76, "charge": -1.01, "hydrogen_bonds_accepted": 1, "angle_from_the_leaving_atom": 125}, {"atoms": "Si2–N3", "group": "NH₃", "length_ang": 1.992, "bond_order": 0.42, "charge": -0.76, "hydrogen_bonds_accepted": 0, "angle_from_the_leaving_atom": 90}, {"atoms": "Si2–F4", "group": "F", "length_ang": 1.732, "bond_order": 0.47, "charge": -0.61, "hydrogen_bonds_accepted": 1, "angle_from_the_leaving_atom": 91}, {"atoms": "Si2–O7", "group": "OH", "length_ang": 1.684, "bond_order": 0.67, "charge": -0.87, "hydrogen_bonds_accepted": 2, "angle_from_the_leaving_atom": 118}], "imaginary_modes_counted_as_real_per_cm": ["29i"]}, {"point": "saddle 4", "what": "Between the two ends of its descents, H22 moves from O11 to N5.", "unstable_mode_per_cm": "985i", "that_mode_mostly_changes": ["O11–H22", "N5–H22"], "free_energy_at_25_C_kJ_per_mol": {"ωB97M-V": 27.5, "PBE0-D3(BJ)": 18.1, "r²SCAN-D4": 7.2, "LC-ωPBE-D3(BJ)": 20.4, "ωB97M-V in C-PCM": 39.1}, "energy_without_thermal_terms_by_ωB97M-V_kJ_per_mol": -38.6, "centre": "Si2", "centre's_charge": 1.82, "centre's_neighbours": [{"atoms": "Si2–N5", "group": "NH₂(Si), which leaves", "length_ang": 1.882, "bond_order": 0.56, "charge": -1.04, "hydrogen_bonds_accepted": 0}, {"atoms": "Si2–N1", "group": "NH₂", "length_ang": 1.725, "bond_order": 0.8, "charge": -1.02, "hydrogen_bonds_accepted": 1, "angle_from_the_leaving_atom": 94}, {"atoms": "Si2–N3", "group": "NH₃", "length_ang": 1.989, "bond_order": 0.43, "charge": -0.76, "hydrogen_bonds_accepted": 0, "angle_from_the_leaving_atom": 177}, {"atoms": "Si2–F4", "group": "F", "length_ang": 1.653, "bond_order": 0.56, "charge": -0.59, "hydrogen_bonds_accepted": 0, "angle_from_the_leaving_atom": 92}, {"atoms": "Si2–O7", "group": "OH", "length_ang": 1.665, "bond_order": 0.72, "charge": -0.91, "hydrogen_bonds_accepted": 1, "angle_from_the_leaving_atom": 95}], "other_changing_bonds": [{"atoms": "N5–H22", "length_ang": 1.25, "bond_order": 0.47}, {"atoms": "O11–H22", "length_ang": 1.272, "bond_order": 0.38}]}, {"point": "intermediate 4", "what": "an adduct", "molecules": "Si₂H₁₁N₃OF⁺ + OH⁻ + 5 H₂O", "free_energy_at_25_C_kJ_per_mol": {"ωB97M-V": 21.0, "PBE0-D3(BJ)": 13.0, "r²SCAN-D4": 3.9, "LC-ωPBE-D3(BJ)": 12.9, "ωB97M-V in C-PCM": 23.4}, "energy_without_thermal_terms_by_ωB97M-V_kJ_per_mol": -45.7, "centre": "Si2", "centre's_charge": 1.81, "centre's_neighbours": [{"atoms": "Si2–N5", "group": "NH₂(Si), which leaves", "length_ang": 1.973, "bond_order": 0.44, "charge": -0.94, "hydrogen_bonds_accepted": 0}, {"atoms": "Si2–N1", "group": "NH₃", "length_ang": 1.94, "bond_order": 0.47, "charge": -0.77, "hydrogen_bonds_accepted": 0, "angle_from_the_leaving_atom": 176}, {"atoms": "Si2–N3", "group": "NH₂", "length_ang": 1.706, "bond_order": 0.85, "charge": -1.04, "hydrogen_bonds_accepted": 0, "angle_from_the_leaving_atom": 91}, {"atoms": "Si2–F4", "group": "F", "length_ang": 1.651, "bond_order": 0.56, "charge": -0.61, "hydrogen_bonds_accepted": 0, "angle_from_the_leaving_atom": 88}, {"atoms": "Si2–O7", "group": "OH", "length_ang": 1.638, "bond_order": 0.76, "charge": -0.94, "hydrogen_bonds_accepted": 1, "angle_from_the_leaving_atom": 89}]}, {"point": "saddle 5", "what": "Between the two ends of its descents, H18 moves from O7 to O12.", "unstable_mode_per_cm": "409i", "that_mode_mostly_changes": ["O12–H18", "O7–H18"], "free_energy_at_25_C_kJ_per_mol": {"ωB97M-V": 16.3, "PBE0-D3(BJ)": 8.1, "r²SCAN-D4": -1.7, "LC-ωPBE-D3(BJ)": 8.2, "ωB97M-V in C-PCM": 18.7}, "energy_without_thermal_terms_by_ωB97M-V_kJ_per_mol": -45.4, "note": "By ωB97M-V, with the thermal terms, it lies under a neighbouring minimum, and so is no barrier from that side.", "centre": "Si2", "centre's_charge": 1.81, "centre's_neighbours": [{"atoms": "Si2–N5", "group": "NH₂(Si), which leaves", "length_ang": 1.982, "bond_order": 0.43, "charge": -0.94, "hydrogen_bonds_accepted": 0}, {"atoms": "Si2–N1", "group": "NH₃", "length_ang": 1.947, "bond_order": 0.46, "charge": -0.77, "hydrogen_bonds_accepted": 0, "angle_from_the_leaving_atom": 175}, {"atoms": "Si2–N3", "group": "NH₂", "length_ang": 1.708, "bond_order": 0.84, "charge": -1.04, "hydrogen_bonds_accepted": 0, "angle_from_the_leaving_atom": 90}, {"atoms": "Si2–F4", "group": "F", "length_ang": 1.653, "bond_order": 0.56, "charge": -0.61, "hydrogen_bonds_accepted": 0, "angle_from_the_leaving_atom": 88}, {"atoms": "Si2–O7", "group": "OH", "length_ang": 1.628, "bond_order": 0.79, "charge": -0.96, "hydrogen_bonds_accepted": 1, "angle_from_the_leaving_atom": 89}], "other_changing_bonds": [{"atoms": "O7–H18", "length_ang": 1.134, "bond_order": 0.5}, {"atoms": "O12–H18", "length_ang": 1.3, "bond_order": 0.36}]}, {"point": "intermediate 5", "what": "an adduct", "molecules": "Si₂H₁₀N₃OF + 6 H₂O", "free_energy_at_25_C_kJ_per_mol": {"ωB97M-V": 5.7, "PBE0-D3(BJ)": 3.3, "r²SCAN-D4": -5.9, "LC-ωPBE-D3(BJ)": 0.2, "ωB97M-V in C-PCM": 16.4}, "energy_without_thermal_terms_by_ωB97M-V_kJ_per_mol": -62.1, "centre": "Si2", "centre's_charge": 1.79, "centre's_neighbours": [{"atoms": "Si2–N5", "group": "NH₂(Si), which leaves", "length_ang": 2.011, "bond_order": 0.41, "charge": -0.94, "hydrogen_bonds_accepted": 0}, {"atoms": "Si2–N1", "group": "NH₃", "length_ang": 1.973, "bond_order": 0.43, "charge": -0.76, "hydrogen_bonds_accepted": 0, "angle_from_the_leaving_atom": 171}, {"atoms": "Si2–N3", "group": "NH₂", "length_ang": 1.715, "bond_order": 0.83, "charge": -1.04, "hydrogen_bonds_accepted": 0, "angle_from_the_leaving_atom": 90}, {"atoms": "Si2–F4", "group": "F", "length_ang": 1.658, "bond_order": 0.55, "charge": -0.61, "hydrogen_bonds_accepted": 0, "angle_from_the_leaving_atom": 86}, {"atoms": "Si2–O7", "group": "O", "length_ang": 1.604, "bond_order": 0.87, "charge": -1.05, "hydrogen_bonds_accepted": 3, "angle_from_the_leaving_atom": 93}]}, {"point": "saddle 6", "what": "Between the two ends of its descents, Si2–N5 breaks.", "unstable_mode_per_cm": "60i", "that_mode_mostly_changes": ["Si2–N5"], "free_energy_at_25_C_kJ_per_mol": {"ωB97M-V": 13.0, "PBE0-D3(BJ)": 11.3, "r²SCAN-D4": 2.6, "LC-ωPBE-D3(BJ)": 11.5, "ωB97M-V in C-PCM": 20.7}, "energy_without_thermal_terms_by_ωB97M-V_kJ_per_mol": -38.1, "centre": "Si2", "centre's_charge": 1.85, "centre's_neighbours": [{"atoms": "Si2–N5", "group": "NH₂(Si), which leaves", "length_ang": 2.841, "bond_order": 0.09, "charge": -1.0, "hydrogen_bonds_accepted": 0}, {"atoms": "Si2–N1", "group": "NH₃", "length_ang": 1.864, "bond_order": 0.52, "charge": -0.79, "hydrogen_bonds_accepted": 0, "angle_from_the_leaving_atom": 170}, {"atoms": "Si2–N3", "group": "NH₂", "length_ang": 1.689, "bond_order": 0.86, "charge": -1.05, "hydrogen_bonds_accepted": 0, "angle_from_the_leaving_atom": 80}, {"atoms": "Si2–F4", "group": "F", "length_ang": 1.628, "bond_order": 0.59, "charge": -0.59, "hydrogen_bonds_accepted": 0, "angle_from_the_leaving_atom": 77}, {"atoms": "Si2–O7", "group": "O", "length_ang": 1.573, "bond_order": 0.99, "charge": -1.03, "hydrogen_bonds_accepted": 3, "angle_from_the_leaving_atom": 84}]}, {"point": "the products' complex", "molecules": "SiH₇N₂O₂F + SiH₅N + 5 H₂O", "free_energy_at_25_C_kJ_per_mol": {"ωB97M-V": -48.2, "PBE0-D3(BJ)": -50.2, "r²SCAN-D4": -64.2, "LC-ωPBE-D3(BJ)": -51.3, "ωB97M-V in C-PCM": -30.8}, "energy_without_thermal_terms_by_ωB97M-V_kJ_per_mol": -125.9, "centre": "Si2", "centre's_charge": 1.85, "centre's_neighbours": [{"atoms": "Si2–N5", "group": "NH₂(Si), which leaves", "length_ang": 4.264, "bond_order": 0, "charge": -1.0, "hydrogen_bonds_accepted": 1}, {"atoms": "Si2–N1", "group": "NH₃", "length_ang": 1.994, "bond_order": 0.42, "charge": -0.76, "hydrogen_bonds_accepted": 0}, {"atoms": "Si2–N3", "group": "NH₃", "length_ang": 1.965, "bond_order": 0.43, "charge": -0.75, "hydrogen_bonds_accepted": 0}, {"atoms": "Si2–F4", "group": "F", "length_ang": 1.656, "bond_order": 0.55, "charge": -0.62, "hydrogen_bonds_accepted": 0}, {"atoms": "Si2–O7", "group": "O", "length_ang": 1.591, "bond_order": 0.94, "charge": -1.09, "hydrogen_bonds_accepted": 2}, {"atoms": "Si2–O9", "group": "OH", "length_ang": 1.654, "bond_order": 0.73, "charge": -0.93, "hydrogen_bonds_accepted": 0}]}], "barrier": {"at_25_C_kJ_per_mol": {"ωB97M-V": 59.8, "PBE0-D3(BJ)": 49.7, "r²SCAN-D4": 45.0, "LC-ωPBE-D3(BJ)": 55.9, "ωB97M-V in C-PCM": 65.1}, "range_over_the_methods_kJ_per_mol": 20.1, "that_range_as_percent_of_ωB97M-V's_barrier": 34, "by_ωB97M-V_it_runs": "from the separate reactants to intermediate 2", "its_parts_by_ωB97M-V_kJ_per_mol": {"energy_in_a_vacuum": -2.6, "the_continuum": -7.7, "zero_point_energy": 13.6, "thermal_enthalpy": -7.4, "minus_T_times_entropy": 63.8}, "the_same_rise_by_the_structures'_B3LYP-D4_kJ_per_mol": 53.7}, "rates": [{"celsius": 25, "barrier_by_ωB97M-V_kJ_per_mol": 59.8, "log10_of_the_rate_per_second_in_pure_water": {"ωB97M-V": 2.3, "PBE0-D3(BJ)": 4.1, "r²SCAN-D4": 4.9, "LC-ωPBE-D3(BJ)": 3.0, "ωB97M-V in C-PCM": 1.4}}, {"celsius": 80, "barrier_by_ωB97M-V_kJ_per_mol": 71.7, "log10_of_the_rate_per_second_in_pure_water": {"ωB97M-V": 2.3, "PBE0-D3(BJ)": 4.3, "r²SCAN-D4": 5.5, "LC-ωPBE-D3(BJ)": 3.4, "ωB97M-V in C-PCM": 1.5}}, {"celsius": 160, "barrier_by_ωB97M-V_kJ_per_mol": 89.3, "log10_of_the_rate_per_second_in_pure_water": {"ωB97M-V": 2.2, "PBE0-D3(BJ)": 3.8, "r²SCAN-D4": 4.9, "LC-ωPBE-D3(BJ)": 3.1, "ωB97M-V in C-PCM": 1.5}}], "another_path": {"mechanism": "associative: the centre takes a new group, and the bond breaks afterwards", "points": ["the reactants' complex", "saddle 1", "intermediate 1", "saddle 2", "intermediate 2", "saddle 3", "intermediate 3", {"point": "saddle 7", "what": "Between the two ends of its descents, H22 moves from O11 to N5 and H23 moves from O7 to O11.", "unstable_mode_per_cm": "871i", "that_mode_mostly_changes": ["O11–H22", "N5–H22"], "free_energy_at_25_C_kJ_per_mol": {"ωB97M-V": 33.7, "PBE0-D3(BJ)": 21.0, "r²SCAN-D4": 12.8, "LC-ωPBE-D3(BJ)": 25.7, "ωB97M-V in C-PCM": 39.3}, "energy_without_thermal_terms_by_ωB97M-V_kJ_per_mol": -31.4, "centre": "Si2", "centre's_charge": 1.82, "centre's_neighbours": [{"atoms": "Si2–N5", "group": "NH₂(Si), which leaves", "length_ang": 1.892, "bond_order": 0.54, "charge": -1.04, "hydrogen_bonds_accepted": 0}, {"atoms": "Si2–N1", "group": "NH₂", "length_ang": 1.731, "bond_order": 0.79, "charge": -1.01, "hydrogen_bonds_accepted": 1, "angle_from_the_leaving_atom": 93}, {"atoms": "Si2–N3", "group": "NH₃", "length_ang": 1.985, "bond_order": 0.43, "charge": -0.76, "hydrogen_bonds_accepted": 0, "angle_from_the_leaving_atom": 177}, {"atoms": "Si2–F4", "group": "F", "length_ang": 1.652, "bond_order": 0.56, "charge": -0.6, "hydrogen_bonds_accepted": 0, "angle_from_the_leaving_atom": 91}, {"atoms": "Si2–O7", "group": "OH", "length_ang": 1.656, "bond_order": 0.74, "charge": -0.91, "hydrogen_bonds_accepted": 1, "angle_from_the_leaving_atom": 94}], "other_changing_bonds": [{"atoms": "N5–H22", "length_ang": 1.22, "bond_order": 0.5}, {"atoms": "O11–H22", "length_ang": 1.309, "bond_order": 0.35}]}, "intermediate 5", "saddle 6", "the products' complex"], "barrier_at_25_C_kJ_per_mol": {"ωB97M-V": 64.9, "PBE0-D3(BJ)": 52.5, "r²SCAN-D4": 50.5, "LC-ωPBE-D3(BJ)": 61.2, "ωB97M-V in C-PCM": 65.1}}, "other_minima": [{"point": "intermediate 6", "what": "an adduct", "molecules": "Si₂H₁₀N₃OF + 6 H₂O", "free_energy_at_25_C_kJ_per_mol": {"ωB97M-V": -17.7, "PBE0-D3(BJ)": -24.7, "r²SCAN-D4": -32.1, "LC-ωPBE-D3(BJ)": -25.1, "ωB97M-V in C-PCM": -8.0}, "energy_without_thermal_terms_by_ωB97M-V_kJ_per_mol": -84.9, "centre": "Si2", "centre's_charge": 1.81, "centre's_neighbours": [{"atoms": "Si2–N5", "group": "NH(Si), which leaves", "length_ang": 1.735, "bond_order": 0.76, "charge": -1.19, "hydrogen_bonds_accepted": 0}, {"atoms": "Si2–N1", "group": "NH₃", "length_ang": 1.97, "bond_order": 0.44, "charge": -0.77, "hydrogen_bonds_accepted": 0, "angle_from_the_leaving_atom": 90}, {"atoms": "Si2–N3", "group": "NH₃", "length_ang": 1.985, "bond_order": 0.43, "charge": -0.77, "hydrogen_bonds_accepted": 0, "angle_from_the_leaving_atom": 92}, {"atoms": "Si2–F4", "group": "F", "length_ang": 1.658, "bond_order": 0.56, "charge": -0.61, "hydrogen_bonds_accepted": 0, "angle_from_the_leaving_atom": 118}, {"atoms": "Si2–O9", "group": "O", "length_ang": 1.604, "bond_order": 0.88, "charge": -1.04, "hydrogen_bonds_accepted": 3, "angle_from_the_leaving_atom": 124}]}], "net_reaction": {"about": "That bond's reaction with the neutral reagent, between separate molecules in the continuum with no explicit water, each at 1 mol/L but for water, which is pure. Against eight measured equilibria, ωB97M-V's net reactions are 28 kJ/mol (109%) too favourable for the four in which HF replaces a borate's OH, and 6 (47%) off on average for the rest.", "smiles": "N[Si](N)(F)N[SiH3] + O >> N[SiH3] + N[Si](N)(O)F", "free_energy_at_25_C_kJ_per_mol": {"ωB97M-V": -39.7, "PBE0-D3(BJ)": -36.4, "r²SCAN-D4": -41.8, "LC-ωPBE-D3(BJ)": -35.8, "CCSD(T)": -38.2, "ωB97M-V in C-PCM": -43.9}, "energy_without_thermal_terms_by_ωB97M-V_kJ_per_mol": -24.5}, "other_saddles_or_held_points": {"about": "These are the structures' own B3LYP-D4 energies, with no thermal terms, above the reactants' complex. None is on the paths above.", "list": [{"between": ["an adduct", "an adduct"], "is_a_saddle": true, "energy_kJ_per_mol": -27.9, "changing_bonds_ang": ["N–H 1.27", "O–H 1.25"]}, {"between": ["the products' complex", "an adduct"], "is_a_saddle": true, "energy_kJ_per_mol": -15.1, "changing_bonds_ang": ["Si–N 2.36"]}, {"between": ["an adduct", "an adduct"], "is_a_saddle": true, "energy_kJ_per_mol": -14.6, "changing_bonds_ang": ["O–H 1.24", "O–H 1.18"]}, {"between": ["intermediate 6", "intermediate 3"], "is_a_saddle": true, "energy_kJ_per_mol": 7.5, "changing_bonds_ang": ["N–H 1.25", "O–H 1.27"]}, {"between": ["intermediate 6", "an adduct"], "is_a_saddle": true, "energy_kJ_per_mol": 21.5, "changing_bonds_ang": ["Si–O 2.48"]}, {"between": ["an adduct", "an adduct"], "is_a_saddle": true, "energy_kJ_per_mol": 26.2, "changing_bonds_ang": ["O–H 1.04", "O–H 1.22", "O–H 1.21", "O–H 1.53"]}, {"between": ["intermediate 1", "an adduct"], "is_a_saddle": true, "energy_kJ_per_mol": 29.6, "changing_bonds_ang": ["O–H 1.30", "O–H 1.14"]}, {"between": ["intermediate 3", "intermediate 1"], "is_a_saddle": true, "energy_kJ_per_mol": 33.1, "changing_bonds_ang": ["N–H 1.67", "O–H 1.54", "O–H 1.03", "O–H 1.22", "O–H 1.03", "O–H 1.21"]}, {"between": ["intermediate 3", "an adduct"], "is_a_saddle": true, "energy_kJ_per_mol": 37.4, "changing_bonds_ang": ["N–H 1.50", "O–H 1.09", "O–H 1.22", "O–H 1.20"]}]}, "starts_in_the_search": 9471, "series": ["Si–NHSiH₃, with NH₂ or F on the centre, in which what changes is the number of F groups on the centre", "Si(NH₂)₂F–NHSiH₃ with each etchant"], "structures_ang": {"the separate cluster": ["N 1.978 -0.869 -0.623", "Si 0.960 0.347 0.002", "N 0.680 -0.005 1.632", "F 1.819 1.703 -0.305", "N -0.572 0.676 -0.695", "Si -2.114 -0.007 -0.296", "H 1.685 -1.843 -0.571", "H 2.507 -0.700 -1.476", "H 1.382 -0.459 2.212", "H -0.009 0.494 2.191", "H -0.570 1.290 -1.511", "H -3.070 0.368 -1.366", "H -2.635 0.493 1.004", "H -2.042 -1.488 -0.196"], "the reactants' complex": ["N -1.346 -1.666 0.647", "Si -0.257 -1.566 -0.661", "N 1.149 -0.799 -0.036", "F 0.303 -3.002 -1.191", "N -1.042 -0.937 -2.035", "Si -1.079 -1.512 -3.670", "O 2.120 2.498 0.223", "O 0.380 2.045 2.335", "O -1.949 1.121 1.265", "O 2.013 -2.029 2.344", "O -1.945 1.903 -1.312", "O 1.327 0.035 4.009", "O 0.671 2.122 -2.077", "H -1.004 -1.988 1.553", "H -2.285 -2.025 0.477", "H 1.964 -0.777 -0.651", "H 1.015 0.139 0.347", "H -1.498 -0.028 -1.897", "H 0.285 -1.658 -4.244", "H -1.744 -2.836 -3.778", "H -1.836 -0.522 -4.473", "H 1.622 2.339 -0.619", "H 2.854 1.866 0.202", "H 1.034 2.172 1.608", "H 0.748 1.332 2.909", "H -1.782 0.162 1.113", "H -1.105 1.460 1.662", "H 1.712 -1.656 1.471", "H 1.491 -2.837 2.465", "H -1.993 1.690 -0.339", "H -2.549 2.646 -1.456", "H 1.546 -0.757 3.455", "H 0.603 -0.253 4.585", "H -0.282 2.079 -1.809", "H 0.861 1.237 -2.423"], "saddle 1": ["N -1.587 -1.703 -0.408", "Si -0.440 -1.059 -1.537", "N 1.142 -0.700 -0.936", "F -0.050 -2.433 -2.364", "N -1.097 -0.063 -2.773", "Si -2.398 1.075 -2.797", "O -0.611 0.380 2.603", "O -1.021 0.953 -0.101", "O 2.972 2.014 0.506", "O 1.998 -2.096 1.354", "O 0.745 2.943 -0.762", "O 2.187 0.404 2.554", "O -0.683 -2.302 2.135", "H -2.306 -1.052 -0.097", "H -2.049 -2.546 -0.754", "H 1.889 -0.957 -1.583", "H 1.311 0.247 -0.604", "H -0.629 -0.178 -3.674", "H -2.009 2.463 -2.434", "H -2.923 1.122 -4.187", "H -3.488 0.648 -1.887", "H -0.725 -0.603 2.595", "H -1.211 0.716 3.285", "H -0.430 1.715 -0.315", "H -0.900 0.793 0.861", "H 2.697 1.414 1.250", "H 3.477 1.450 -0.099", "H 1.699 -1.660 0.510", "H 1.149 -2.354 1.770", "H 1.569 2.647 -0.297", "H 0.552 3.822 -0.402", "H 2.238 -0.511 2.186", "H 1.219 0.535 2.669", "H -1.013 -2.169 1.196", "H -1.274 -2.954 2.540"], "intermediate 1": ["N -1.737 -1.520 -0.386", "Si -0.551 -0.588 -1.288", "N 1.098 -0.553 -0.704", "F -0.206 -1.900 -2.339", "N -1.043 0.433 -2.601", "Si -1.000 0.042 -4.278", "O -0.954 0.364 2.556", "O -0.979 0.883 -0.070", "O 2.727 2.091 0.951", "O 1.733 -2.038 1.576", "O 0.542 3.005 -0.350", "O 1.835 0.406 2.885", "O -1.001 -2.306 2.137", "H -2.555 -0.994 -0.077", "H -2.065 -2.347 -0.884", "H 1.780 -0.927 -1.363", "H 1.448 0.332 -0.341", "H -1.408 1.356 -2.375", "H -1.883 -1.096 -4.652", "H -1.473 1.239 -5.024", "H 0.364 -0.289 -4.771", "H -1.072 -0.620 2.587", "H -1.675 0.742 3.081", "H -0.432 1.722 -0.183", "H -0.988 0.688 0.911", "H 2.425 1.493 1.687", "H 3.293 2.754 1.374", "H 1.494 -1.565 0.728", "H 0.859 -2.325 1.913", "H 1.360 2.747 0.153", "H 0.193 3.785 0.108", "H 1.915 -0.493 2.479", "H 0.863 0.543 2.903", "H -1.272 -2.109 1.184", "H -1.636 -2.955 2.474"], "saddle 2": ["N -1.649 -1.535 -0.331", "Si -0.453 -0.536 -1.275", "N 1.184 -0.515 -0.711", "F -0.140 -1.864 -2.307", "N -1.081 0.414 -2.569", "Si -1.132 -0.016 -4.242", "O -0.965 0.359 2.498", "O -0.897 0.873 -0.065", "O 2.723 2.054 1.009", "O 1.669 -2.072 1.639", "O 0.575 3.005 -0.319", "O 1.790 0.383 2.931", "O -0.971 -2.156 2.031", "H -2.532 -1.032 -0.195", "H -1.882 -2.395 -0.834", "H 1.875 -0.920 -1.341", "H 1.552 0.338 -0.296", "H -1.459 1.332 -2.341", "H -1.997 -1.192 -4.522", "H -1.696 1.150 -4.973", "H 0.210 -0.309 -4.809", "H -1.052 -0.660 2.453", "H -1.736 0.691 2.981", "H -0.369 1.730 -0.177", "H -0.936 0.691 0.930", "H 2.409 1.462 1.746", "H 3.310 2.701 1.429", "H 1.552 -1.602 0.775", "H 0.724 -2.251 1.895", "H 1.384 2.739 0.197", "H 0.214 3.777 0.144", "H 1.870 -0.520 2.536", "H 0.819 0.530 2.920", "H -1.324 -1.868 0.773", "H -1.592 -2.788 2.422"], "intermediate 2": ["N -1.712 -1.509 -0.190", "Si -0.528 -0.522 -1.210", "N 1.130 -0.542 -0.730", "F -0.309 -1.878 -2.227", "N -1.233 0.403 -2.478", "Si -1.390 -0.057 -4.138", "O -0.819 0.436 2.538", "O -0.888 0.881 -0.001", "O 2.800 2.077 0.855", "O 1.692 -2.082 1.639", "O 0.558 3.017 -0.324", "O 1.941 0.427 2.826", "O -0.880 -2.051 2.262", "H -2.591 -1.000 -0.046", "H -1.957 -2.384 -0.662", "H 1.784 -0.984 -1.374", "H 1.543 0.298 -0.330", "H -1.592 1.327 -2.244", "H -1.986 1.101 -4.853", "H -0.086 -0.373 -4.776", "H -2.280 -1.229 -4.341", "H -0.915 -0.611 2.543", "H -1.557 0.801 3.048", "H -0.359 1.732 -0.161", "H -0.873 0.721 1.010", "H 2.515 1.485 1.604", "H 3.374 2.745 1.258", "H 1.541 -1.638 0.770", "H 0.754 -2.202 1.970", "H 1.419 2.730 0.086", "H 0.760 3.181 -1.258", "H 1.991 -0.490 2.460", "H 0.971 0.586 2.856", "H -1.366 -1.780 0.816", "H -1.452 -2.614 2.802"], "saddle 3": ["N -1.714 -1.521 -0.258", "Si -0.505 -0.519 -1.251", "N 1.148 -0.575 -0.758", "F -0.294 -1.871 -2.280", "N -1.196 0.415 -2.520", "Si -1.343 -0.036 -4.184", "O -0.786 0.417 2.451", "O -0.864 0.851 -0.034", "O 2.806 2.011 0.821", "O 1.676 -2.145 1.601", "O 0.599 2.983 -0.393", "O 1.930 0.385 2.799", "O -0.906 -2.001 2.279", "H -2.603 -1.021 -0.142", "H -1.933 -2.404 -0.728", "H 1.801 -1.022 -1.399", "H 1.572 0.250 -0.340", "H -1.546 1.342 -2.285", "H -1.920 1.133 -4.898", "H -0.038 -0.363 -4.815", "H -2.246 -1.196 -4.400", "H -0.901 -0.711 2.473", "H -1.515 0.814 2.949", "H -0.346 1.707 -0.188", "H -0.849 0.685 1.000", "H 2.522 1.429 1.578", "H 3.427 2.650 1.204", "H 1.522 -1.690 0.738", "H 0.750 -2.237 1.953", "H 1.432 2.711 0.079", "H 0.268 3.756 0.090", "H 2.000 -0.531 2.440", "H 0.954 0.536 2.794", "H -1.395 -1.770 0.739", "H -1.506 -2.461 2.882"], "intermediate 3": ["N -0.461 0.909 1.747", "Si -0.297 -0.590 0.871", "N -2.284 -0.748 0.846", "F 1.428 -0.441 0.846", "N -0.173 -2.159 1.593", "Si 1.284 -2.991 2.008", "O -0.407 -0.493 -0.806", "O -2.207 1.217 -1.994", "O 1.666 0.382 -2.302", "O -0.894 2.943 -0.196", "O -1.528 -2.697 -2.055", "O 3.026 1.836 0.791", "O 1.548 2.942 -1.324", "H -1.027 -2.671 1.805", "H -1.276 1.048 2.342", "H -2.592 -1.535 0.267", "H -2.727 0.087 0.451", "H -1.580 0.540 -1.643", "H 2.107 -2.272 3.015", "H 2.157 -3.271 0.839", "H 0.882 -4.295 2.598", "H 2.501 1.015 0.852", "H -1.434 2.470 -0.868", "H -1.949 1.345 -2.919", "H 0.631 3.026 -0.937", "H 1.686 1.330 -2.024", "H 2.534 0.030 -2.052", "H -2.694 -0.887 1.775", "H -0.739 2.254 0.505", "H -1.167 -3.464 -1.586", "H -1.102 -1.922 -1.620", "H 2.591 2.325 0.060", "H 0.421 -0.246 -1.295", "H 1.707 3.751 -1.833", "H 0.369 1.234 2.241"], "saddle 4": ["N -0.075 -1.993 -0.397", "Si 0.023 -1.143 1.100", "N -1.408 -2.326 1.813", "F 0.932 -1.708 2.360", "N 1.418 -0.025 0.513", "Si 2.954 0.046 1.384", "O -0.988 0.109 1.526", "O -2.327 3.100 -0.010", "O -3.346 0.412 0.007", "O -1.718 -0.287 -2.131", "O 0.271 2.209 0.415", "O 0.141 1.788 -2.277", "O 2.150 -0.206 -2.416", "H -1.389 2.831 0.142", "H -0.577 -2.876 -0.476", "H -1.138 -3.314 1.848", "H -1.658 -2.057 2.769", "H 1.928 -0.935 -3.016", "H 3.825 1.010 0.666", "H 3.633 -1.269 1.422", "H 2.708 0.541 2.756", "H 0.940 1.129 0.467", "H -0.656 1.009 1.279", "H -2.804 2.244 -0.030", "H 3.062 0.035 -2.643", "H -2.655 0.241 0.681", "H -1.190 -0.906 -1.575", "H -2.272 -2.272 1.264", "H -2.882 0.169 -0.829", "H 0.206 2.054 -1.324", "H 0.780 2.898 0.866", "H -1.122 0.496 -2.227", "H 1.628 -0.188 -0.483", "H 0.891 1.169 -2.402", "H 0.712 -1.984 -1.042"], "intermediate 4": ["N -0.848 2.017 0.128", "Si 0.765 1.010 -0.255", "N 1.276 2.214 -1.350", "F 1.161 1.153 1.341", "N 2.458 0.028 -0.509", "Si 2.510 -1.091 -1.922", "O -0.041 -0.369 -0.618", "O -1.481 -1.574 3.168", "O -2.668 1.761 -2.233", "O -2.765 0.199 1.582", "O 2.800 -1.857 1.696", "O -2.513 -0.473 -0.891", "O 0.210 -2.468 1.159", "H -1.438 2.139 -0.713", "H -1.446 1.541 0.821", "H 2.151 2.198 -1.864", "H 0.704 3.012 -1.613", "H -1.099 -0.421 -0.755", "H 3.937 -1.277 -2.274", "H 1.793 -0.476 -3.054", "H 1.920 -2.377 -1.513", "H -2.805 -1.338 -1.209", "H -3.675 0.453 1.790", "H -1.987 -0.904 2.637", "H -0.372 -2.186 1.904", "H 2.855 -1.440 2.568", "H -2.671 0.840 -1.817", "H -2.147 1.670 -3.045", "H -0.991 -1.056 3.824", "H 3.247 0.684 -0.530", "H 1.849 -2.131 1.600", "H -2.773 -0.135 0.616", "H 2.622 -0.545 0.346", "H 0.109 -1.751 0.488", "H -0.647 2.950 0.499"], "saddle 5": ["N -0.845 2.029 0.140", "Si 0.764 1.005 -0.253", "N 1.280 2.215 -1.342", "F 1.169 1.155 1.342", "N 2.470 0.028 -0.510", "Si 2.496 -1.105 -1.909", "O -0.046 -0.361 -0.612", "O -1.477 -1.568 3.165", "O -2.690 1.769 -2.227", "O -2.790 0.197 1.581", "O 2.809 -1.867 1.701", "O -2.458 -0.497 -0.903", "O 0.218 -2.442 1.140", "H -1.436 2.157 -0.698", "H -1.443 1.553 0.831", "H 2.150 2.192 -1.865", "H 0.706 3.010 -1.608", "H -1.167 -0.434 -0.767", "H 3.918 -1.309 -2.277", "H 1.776 -0.495 -3.043", "H 1.901 -2.384 -1.486", "H -2.711 -1.372 -1.228", "H -3.710 0.427 1.776", "H -1.993 -0.902 2.639", "H -0.365 -2.170 1.887", "H 2.861 -1.455 2.576", "H -2.669 0.846 -1.829", "H -2.186 1.700 -3.051", "H -0.987 -1.046 3.818", "H 3.260 0.683 -0.546", "H 1.855 -2.126 1.595", "H -2.779 -0.141 0.626", "H 2.639 -0.536 0.348", "H 0.116 -1.715 0.475", "H -0.638 2.959 0.514"], "intermediate 5": ["N -1.135 2.173 -0.212", "Si 0.540 1.144 -0.381", "N 1.139 2.326 -1.469", "F 0.751 1.425 1.239", "N 2.359 0.288 -0.336", "Si 2.703 -0.897 -1.638", "O -0.186 -0.237 -0.753", "O -1.474 -1.078 3.255", "O -0.674 -0.862 -3.312", "O -2.924 0.650 1.711", "O 2.521 -1.573 1.938", "O -2.762 -0.733 -0.579", "O 0.004 -2.145 1.124", "H -1.678 2.169 -1.081", "H -1.747 1.773 0.515", "H 2.037 2.268 -1.938", "H 0.549 3.035 -1.894", "H -1.773 -0.545 -0.660", "H 4.170 -1.101 -1.689", "H 2.238 -0.340 -2.923", "H 2.031 -2.165 -1.306", "H -2.829 -1.693 -0.475", "H -3.825 0.909 1.958", "H -2.026 -0.407 2.781", "H -0.542 -1.795 1.864", "H 2.459 -1.171 2.817", "H -1.634 -0.986 -3.325", "H -0.470 -0.619 -2.365", "H -0.867 -0.561 3.804", "H 3.088 1.010 -0.285", "H 1.589 -1.837 1.709", "H -3.013 0.091 0.892", "H 2.433 -0.222 0.566", "H -0.065 -1.452 0.407", "H -0.985 3.155 0.040"], "saddle 6": ["N 2.763 -0.200 -0.837", "Si 1.069 0.568 -0.713", "N 1.256 1.816 -1.836", "F 1.219 1.009 0.847", "N -1.305 2.050 -0.224", "Si -1.055 3.640 0.421", "O 0.072 -0.631 -0.921", "O -1.038 -1.517 3.123", "O 0.623 -2.429 -2.844", "O -2.828 -0.108 1.627", "O 2.922 -2.315 1.055", "O -2.532 -0.961 -0.923", "O 0.240 -2.620 0.905", "H 3.530 0.466 -0.684", "H 2.882 -0.965 -0.130", "H 2.175 2.130 -2.140", "H 0.527 2.486 -2.053", "H -1.539 -0.813 -0.957", "H -2.303 4.406 0.705", "H -0.265 4.425 -0.559", "H -0.305 3.511 1.692", "H -2.650 -1.913 -1.054", "H -3.758 -0.082 1.895", "H -1.713 -0.979 2.637", "H -0.186 -2.259 1.717", "H 3.159 -1.997 1.939", "H 0.456 -1.983 -3.687", "H 0.409 -1.747 -2.152", "H -0.471 -0.868 3.566", "H -1.804 1.992 -1.114", "H 1.942 -2.484 1.093", "H -2.821 -0.487 0.709", "H -1.734 1.382 0.420", "H 0.138 -1.897 0.230", "H 2.924 -0.625 -1.757"], "the products' complex": ["N -0.307 -2.526 -1.038", "Si 0.780 -1.794 0.463", "N 1.803 -1.364 2.086", "F 1.175 -3.373 0.767", "N -1.129 2.014 0.655", "Si -0.745 1.994 2.351", "O 1.703 -0.926 -0.499", "O 0.753 0.445 -2.451", "O -0.568 -1.254 1.255", "O -2.907 -0.891 -0.107", "O 0.992 2.849 -1.044", "O 3.002 1.275 0.281", "O -1.947 0.231 -2.404", "H 0.300 -3.012 -1.704", "H -1.022 -3.199 -0.745", "H 1.440 -1.821 2.928", "H 1.796 -0.356 2.268", "H 1.212 0.205 -3.269", "H -0.817 3.400 2.821", "H 0.634 1.487 2.536", "H -1.659 1.175 3.192", "H 2.552 0.419 0.028", "H 1.145 -0.146 -1.711", "H -1.232 1.096 0.219", "H -0.958 0.306 -2.472", "H -1.424 -1.169 0.768", "H -2.603 -0.460 -0.946", "H 2.786 -1.638 1.996", "H -3.421 -0.211 0.353", "H 0.952 2.097 -1.676", "H 0.254 2.644 -0.414", "H 2.407 1.952 -0.104", "H -1.938 2.581 0.394", "H -2.223 -0.237 -3.206", "H -0.789 -1.793 -1.569"], "saddle 7": ["N 0.214 -2.029 0.277", "Si -0.038 -0.784 1.453", "N -1.498 -1.875 2.237", "F 0.683 -0.888 2.935", "N 1.385 0.279 0.800", "Si 2.980 0.226 1.563", "O -1.165 0.423 1.325", "O -0.675 -1.317 -2.323", "O -3.523 0.466 -0.152", "O -2.131 1.058 -2.507", "O 0.255 2.522 0.729", "O 0.092 2.639 -1.930", "O 1.583 0.270 -2.261", "H -0.494 -1.614 -1.393", "H -0.183 -2.956 0.419", "H -1.190 -2.790 2.579", "H -1.921 -1.390 3.035", "H 0.851 -0.361 -2.452", "H 3.938 0.897 0.651", "H 3.424 -1.169 1.789", "H 2.924 0.959 2.845", "H 0.963 1.424 0.813", "H -0.784 1.332 1.126", "H -0.803 -2.124 -2.843", "H 2.287 0.061 -2.892", "H -2.748 0.394 0.446", "H -1.676 0.188 -2.515", "H -2.259 -2.047 1.571", "H -3.112 0.722 -1.009", "H 0.151 2.712 -0.937", "H 0.533 3.155 1.406", "H -1.405 1.694 -2.293", "H 1.495 0.140 -0.218", "H 0.704 1.903 -2.141", "H 1.142 -2.121 -0.134"], "intermediate 6": ["N 1.915 0.123 -1.321", "Si 0.063 0.663 -0.924", "N -1.742 1.464 -0.714", "F 0.501 2.160 -1.488", "N -0.528 -0.491 -2.076", "Si -2.105 -1.014 -2.561", "O 2.097 -2.800 -0.939", "O -0.463 1.944 2.631", "O 0.203 0.376 0.648", "O -1.509 3.870 1.029", "O 2.415 -0.259 1.914", "O -1.070 -1.789 1.487", "O 1.484 -2.862 1.743", "H 2.573 0.623 -0.718", "H 2.200 0.317 -2.286", "H -2.196 1.766 -1.582", "H -1.660 2.319 -0.136", "H 0.363 2.153 3.090", "H -2.837 0.030 -3.328", "H -1.939 -2.211 -3.418", "H -2.965 -1.360 -1.397", "H -0.637 -0.936 1.179", "H 1.329 -3.140 -1.423", "H -0.197 1.342 1.865", "H 1.921 -1.995 1.923", "H -0.797 4.447 0.714", "H -1.078 3.267 1.688", "H -2.402 0.857 -0.219", "H 1.855 -2.893 0.017", "H 2.353 0.165 2.783", "H 1.581 0.022 1.422", "H -1.510 -1.565 2.320", "H 0.192 -1.085 -2.487", "H 0.529 -2.619 1.723", "H 2.062 -0.889 -1.157"]}, "run_times": ["search by a learned potential (OrbMol-v2) plus a model of solvation (35 atoms): 1,036 s on 32 vCPUs (Intel Xeon).", "convergence of saddles, with the descents to their ends, by B3LYP-D4 in C-PCM water, in PySCF, 16 runs (35 atoms): 364 to 1,292 s each on 16 vCPUs (AMD EPYC, Intel Xeon).", "relaxation of the lowest candidates by B3LYP-D4 in C-PCM water, in PySCF, 8 runs (35 atoms): 328 to 698 s each on 16 vCPUs (AMD EPYC, Intel Xeon).", "vibrations by B3LYP-D4 in C-PCM water, in PySCF, 15 runs (35 atoms): 790 to 1,997 s each on 32 vCPUs (AMD EPYC, Intel Xeon).", "def2-TZVPD single points in PySCF, in four functionals in SMD water, and in ωB97M-V also in C-PCM and a vacuum, 20 runs (35 atoms): 767 to 1,204 s each on 8 vCPUs (AMD EPYC, Intel Xeon).", "search by a learned potential (OrbMol-v2) plus a model of solvation, 2 runs (14 to 21 atoms): 185 to 900 s each on 16 vCPUs (AMD EPYC).", "relaxation of the lowest candidates by B3LYP-D4 in C-PCM water, in PySCF, 5 runs (3 to 21 atoms): 17 to 242 s each on 4 vCPUs (AMD EPYC).", "vibrations by B3LYP-D4 in C-PCM water, in PySCF, 2 runs (14 to 21 atoms): 147 to 243 s each on 16 vCPUs (AMD EPYC).", "search by a learned potential (OrbMol-v2) plus a model of solvation, 3 runs (3 to 10 atoms): 10 to 41 s each on 4 vCPUs (AMD EPYC).", "vibrations by B3LYP-D4 in C-PCM water, in PySCF, 3 runs (3 to 10 atoms): 7 to 106 s each on 4 vCPUs (AMD EPYC).", "def2-TZVPD single points in PySCF, in four functionals in SMD water, and in ωB97M-V also in C-PCM and a vacuum, 5 runs (3 to 21 atoms): 18 to 243 s each on 4 vCPUs (AMD EPYC)."]}